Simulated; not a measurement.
{"formula": "In2TiF6", "space_group": "C2/m", "property": "spin–orbit splittings at the band edges", "method": {"name": "r²SCAN with spin–orbit coupling", "program": "dft", "known_error": "In our tests on 11 semiconductors with no atom heavier than tellurium, r²SCAN's split-off energies were typically 5% under the measured ones (in Carrier and Wei, arXiv:cond-mat/0403409), while its gaps are usually too narrow, and its spin splittings have had only one test against measurement (Sakano et al., arXiv:1205.3005)."}, "notes": ["The bands, and so the gap, were made self-consistent with spin–orbit coupling, with no atom moved.", "The crystal has an inversion, which with time reversal keeps every level twofold, so no band's spins are split.", "Coordinates of k are in the reciprocal axes of the conventional cell.", "The remaining notes are on the crystal's structure and ground state.", "In our tests on five chlorides and bromides, the gap in r²SCAN with a U was up to 1.5 eV too narrow. We have tested no fluoride, whose gap may be several eV too narrow."], "structure": {"cell": {"a": 6.455, "b": 7.34, "c": 6.863, "beta": 110.77}, "sites": [["In", "4i", 0.3517, 0, 0.673], ["Ti", "2a", 0, 0, 0], ["F", "4i", 0.3006, 0, 0.018], ["F", "8j", 0.0617, 0.1777, 0.2073]], "relaxed_in": "r²SCAN+U+rVV10 (U = 1.4 eV on Ti)", "starting_structure": "a calculated one from the Alexandria database"}, "values": {"r²SCAN_gap_without_the_coupling_eV": 1.33, "r²SCAN_gap_with_the_coupling_eV": 1.33, "valence_top_at": "Γ", "conduction_bottom_at": "zone-boundary point k = (0, 1, 0)", "valence_spin_splitting_meV": 0, "valence_spin_splitting_coefficient_α_eV_Å": 0, "conduction_spin_splitting_meV": 0, "conduction_spin_splitting_coefficient_α_eV_Å": 0}, "ground_state": {"method": "r²SCAN+U+rVV10", "program": "dft", "energy_above_hull_meV_per_atom": 29, "magnetic_order": "none"}, "notes_on_the_results": {"notes": ["Without the coupling, neither edge is a threefold level that lies clear of the other bands, so no split-off energy is given.", "The remaining notes are on the crystal's structure and ground state.", "An estimate puts this formula's other structure higher. It rests on a stored DFT result in the DFT code's r²SCAN+U, shifted by a fit to the scale of the DFT code's r²SCAN+U+rVV10. Only the shift depends on a structure that a learned potential relaxed."]}, "run_times": {"this_property": ["r²SCAN single point, 2 runs (9 atoms): 7 s (63 k-points) and 14 s (256 k-points) on 4 vCPUs (AMD EPYC).", "r²SCAN single point with band energies, 2 runs (9 atoms, 63 k-points): 7 s (bands at 18 k-points) and 13 s (bands at 135 k-points) on 4 vCPUs (AMD EPYC).", "r²SCAN+SOC single point with band energies (9 atoms, 63 k-points, with a search for the band edges over many further k-points): 10 s on 16 vCPUs (AMD EPYC).", "Together these used 5.4 vCPU-minutes."]}}